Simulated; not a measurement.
{"step": "Ni(Me-amd)* → Ni* + Me-amd*", "covered_by": "Al*, 12 in the cell, or 12.8 a nm²", "abbreviations": {"Me-amd": "N,N'-dimethylacetamidinate, C4H9N2"}, "face": "NiAl(110)", "about": "Part of a network of reactions for the thermal atomic layer deposition of NiAl on itself. The slab was cut from the crystal at rev-vdW-DF2's lattice (a = 2.881 Å), and is 6.2 Å thick, with its lowest 50% of atoms held and Al and Ni outermost. In rev-vdW-DF2 it had the lowest surface energy of 8 endings of 5 low-index faces that aren't polar, each in its smallest cell, at chemical potentials midway between those of the film's equilibria with its two neighbouring solids. In rev-vdW-DF2's tests of this slab with Cl, CO and an adatom, a finer k-mesh than the energies' moved an energy of adsorption by up to 0.02 eV (1.2%), a wider cell (where the site was the same) by 0.01 eV (1.1%), and more held layers by 0.04 eV (2.9%), where the percentages are of those energies' mean size.", "method": "Plane-wave PAW DFT in our DFT code. rev-vdW-DF2 made the structures and vibrations, from starts that learned potentials proposed, and r²SCAN+rVV10, optB88-vdW and RPBE are single points on those structures. optB88-vdW is close kin to rev-vdW-DF2, so their agreement shows little. RPBE has no dispersion, so it binds large fragments too weakly, to the slab and to each other. A star marks what is adsorbed. Energies are electronic, with no zero-point energy unless they say so. PET-MAD ran with D3 dispersion. The slab is Al32Ni32, with its lowest 32 atoms held, in a cell of 0.94 nm² by 27.5 Å, with a dipole correction. Its k-mesh is 2×2 shifted for structures and 3×3 for energies, which are extrapolated from a Gaussian smearing of 0.2 eV. Each energy had a search for lower electronic states. rev-vdW-DF2's also tested for a magnet, and the other methods have spin only where it found one. In a bond or a structure the slab's atoms are marked (s) and the layer's (l), and z is from the slab's highest atom under the layer alone. Atoms count as bonded within 1.22 times the sum of their covalent radii plus 0.1 Å, and hollows of different stacking aren't told apart. Wavenumbers are with the slab held still, so by the reduced mass the stretch of a bond to one of its atoms is too low, by up to about half where that atom is much the lighter. The layer is held still too, so the stretch of a heavy atom's bond to one of its light atoms can be several times too low. The layer serves as the surface. Its atoms stay near their places in the lowest arrangement found in which all touch the slab, and none of the slab's moves by over about 1.8 Å. Each energy is taken against that layer alone. Whatever the equation names is added to the whole layer. Whether such a layer would form, or last at a process's temperature, isn't tested here. Each reactant and product is at its lowest found, in a cell of its own with the whole layer.", "the_layer_alone_in_rev-vdW-DF2": {"copies_by_their_bonds": {"Al to 2 Al and 2 Ni": 8, "Al to 2 Al": 4}, "contacts_of_bonding_length_between_copies": {"Al–Al": 24}}, "search": "The learned potential PET-MAD began 32 scans, and refined the lowest. DFT tried 2 of its lowest paths, and a lower one may exist. Moves between sites are taken to be faster than the step.", "known_errors": ["Against 15 barriers of small molecules on Ru, Rh, Ir and NiAl, derived from measurements (three are those of functionals that match molecular beams, one of them RPBE), the mean absolute error was 0.41 eV (46% of the mean size) in rev-vdW-DF2, 0.50 (55%) in r²SCAN+rVV10, 0.35 (39%) in optB88-vdW and 0.16 (18%) in RPBE. On average rev-vdW-DF2 put the 7 from the gas 0.56 eV (77%) too low, the 5 splittings on the surface 0.29 eV (31%) too low and the 3 recombinations 0.28 eV (22%) too high. In rev-vdW-DF2, 29 differences between them of over 0.2 eV (0.87 on average) were 58% off, and 86% had the right sign. So rev-vdW-DF2 missed our pass mark (0.2 eV and 25%, with differences under 50% off and 85% right in sign). RPBE met it. Trends between faces are barely tested. No measured case had a halogen, a precursor or a large ligand, or was on Mo or a silicide.", "In all 26 whole reactions that were checked against tabulated enthalpies (of metal halides, carbonyls and RuO₄), all four methods put the way from the gaseous precursor to the film too far uphill, by a mean 1.6 to 1.9 eV a molecule (47% to 57% of the mean size). Their spread doesn't show this error, and how it's shared among the steps is unknown.", "That check is of clean faces. Among spectators only two values were checked, water's binding among O on Ru and CO's barrier to burning among O on Rh (with 0.44 of a layer, against the measured 0.5), and the mean absolute error was 0.18 eV (20% of the mean size) in rev-vdW-DF2, 0.33 (37%) in r²SCAN+rVV10, 0.18 (21%) in optB88-vdW and 0.27 (30%) in RPBE. These are too few for a pass.", "A lower arrangement may exist. A fragment that is no step's reactant has seldom had such a start.", "Of 161 random states and tops on covered faces, a search twice as long from another seed found one lower by over 0.1 eV for 29 (18%), by 1.12 eV at most, and only a higher one for 25. It found one for 1 of the 2 that had none.", "In 14 random cases with no spin in the narrower cells, VASP's r²SCAN+rVV10 gave the saddles' heights over their two ends within 0.008 eV of this program's on average (1.0% of their mean size), and 0.04 eV at worst."], "outcome": "The top is a saddle that was converged on DFT's forces, with a negative curvature along its mode. DFT relaxations from its two sides gave the structures before and after it. Those could stop at 0.05 eV/Å, so either may be a shelf and no true minimum.", "top_above_the_reactants_eV": {"covered": {"rev-vdW-DF2": 0.27, "r²SCAN+rVV10": 0.31, "optB88-vdW": 0.26, "RPBE": 0.15, "range": "0.16 eV, 65% of their mean size (0.05 eV without RPBE)"}, "clean": {"rev-vdW-DF2": 0.43, "r²SCAN+rVV10": 0.49, "optB88-vdW": 0.44, "RPBE": 0.78}}, "top_above_the_products_eV": {"covered": {"rev-vdW-DF2": 0.64, "r²SCAN+rVV10": 0.79, "optB88-vdW": 0.61, "RPBE": -0.07, "range": "0.86 eV, 163% of their mean size (0.18 eV without RPBE)"}, "clean": {"rev-vdW-DF2": 0.2, "r²SCAN+rVV10": 0.16, "optB88-vdW": 0.23, "RPBE": 0.4}}, "reaction_energy_eV": {"covered": {"rev-vdW-DF2": -0.36, "r²SCAN+rVV10": -0.48, "optB88-vdW": -0.35, "RPBE": 0.22, "range": "0.70 eV, 199% of their mean size (0.13 eV without RPBE)", "signs": "differ, but only by RPBE's"}, "clean": {"rev-vdW-DF2": 0.23, "r²SCAN+rVV10": 0.32, "optB88-vdW": 0.21, "RPBE": 0.38}}, "rise_of_the_top_from_the_clean_face_eV": {"rev-vdW-DF2": -1.93, "r²SCAN+rVV10": -2.12, "optB88-vdW": -1.85, "RPBE": -2.6, "range": "0.75 eV, 35% of their mean size (0.27 eV without RPBE)", "signs": "agree"}, "rates": {"about": "By transition-state theory, at kT/h over the highest in free energy of the top and the two sides, with no tunnelling, diffusion or count of equivalent paths. Where two fragments meet, a constant is per site, and is to be multiplied by both coverages. The adsorbate's atoms vibrate harmonically on a rigid slab, with imaginary modes and those under 50 cm⁻¹ raised to that, which understates the entropy of what is loosely bound. They leave out the layer's own vibrations and the entropy of its arrangements.", "°C": [200, 300, 400], "forward": {"rev-vdW-DF2_zero_point_change_to_the_top_eV": -0.05, "rev-vdW-DF2_prefactor_over_the_top_at_300_°C_per_s": "4.1e+13", "log10_rate_constant_per_s": {"rev-vdW-DF2": [11.1, 11.6, 12.0], "r²SCAN+rVV10": [10.8, 11.3, 11.7], "optB88-vdW": [11.3, 11.7, 12.0], "RPBE": [9.7, 10.1, 10.4], "range": [1.6, 1.6, 1.6], "range_without_RPBE": [0.5, 0.4, 0.3]}}, "backward": {"rev-vdW-DF2_zero_point_change_to_the_top_eV": -0.01, "rev-vdW-DF2_prefactor_over_the_top_at_300_°C_per_s": "1.1e+15", "log10_rate_constant_per_s": {"rev-vdW-DF2": [8.2, 9.5, 10.4], "r²SCAN+rVV10": [6.6, 8.2, 9.3], "optB88-vdW": [8.5, 9.7, 10.6], "RPBE": [13.0, 13.1, 13.1], "range": [6.4, 4.9, 3.8], "range_without_RPBE": [1.9, 1.5, 1.3]}}}, "in_rev-vdW-DF2": {"apart": {"Ni(Me-amd)*": "Ni to 6 Al; N to 1 Al", "Ni*": "Ni to 8 Al", "Me-amd*": "N to 2 Al (×2); C to 1 Al"}, "along_the_path": {"before": {"eV_against_the_top_on_the_structures_mesh": -0.31, "parting_Ni1–N12_Å": 2.02, "bonded": "Ni to 6 Al; N to 1 Al"}, "top": {"eV_against_the_top_on_the_structures_mesh": 0.0, "parting_Ni1–N12_Å": 2.81, "bonded": "Ni to 8 Al; N to 1 Al"}, "after": {"eV_against_the_top_on_the_structures_mesh": -0.63, "parting_Ni1–N12_Å": 4.03, "bonded": "Ni to 7 Al; N to 1 Al (×2); C to 1 Al"}}, "at_the_top": {"bonds_to_the_slab_Å": {"Ni1–Al(l)": [2.48, 2.48, 2.49, 2.49, 2.63, 2.9], "Ni1–Al(s)": [2.62, 2.67], "N6–Al(l)": [1.86]}, "own_bonds_Å": {"C2–N6": 1.45, "N6–C7": 1.37, "C7–C8": 1.51, "C7–N12": 1.31, "N12–C13": 1.45}, "bader_charge_e": -2.06, "bader_charges_e": {"Ni1": -1.26, "C2": 0.35, "N6": -1.41, "C7": 1.03, "C8": 0.01, "N12": -1.17, "C13": 0.35}, "work_function_eV": {"the_layer_alone": 4.4, "with_it": 3.59}, "wavenumbers_cm-1": "56i 47i 35 37 70 74 99 124 135 158 169 187 225 246 322 377 533 547 597 799 950 1004 1040 1072 1097 1106 1129 1191 1338 1356 1386 1415 1418 1430 1437 1443 1453 1460 1560 2871 2891 2925 2940 2948 2953 2991 3021 3052", "structure_Å": "Ni1 0.00 0.00 2.22; C2 -1.92 -3.32 5.85; H3 -2.51 -3.93 5.15; H4 -2.60 -3.01 6.66; H5 -1.15 -3.98 6.29; N6 -1.36 -2.19 5.13; C7 -0.67 -1.19 5.76; C8 -0.44 -1.28 7.25; H9 -1.26 -0.78 7.80; H10 0.50 -0.78 7.53; H11 -0.40 -2.32 7.59; N12 -0.26 -0.21 5.01; C13 0.44 0.91 5.59; H14 0.06 1.20 6.58; H15 1.53 0.72 5.68; H16 0.33 1.79 4.93; Al(s) 0.85 1.21 0.00; Al(s) -0.81 -1.14 0.00; Al(l) 1.68 2.37 2.40; Al(l) 2.47 -0.15 2.02; Al(l) -1.39 -1.96 3.29; Al(l) 0.86 -2.30 1.92; Al(l) -0.96 2.29 2.01; Al(l) -2.46 0.05 1.93"}}, "notes": ["Where a top lies below the reactants or the products, the barrier is only the rise to the higher of those."], "notes_on_the_results": {"doubts": ["The top moves an atom of the slab or the layer by 0.82 Å, so it doesn't simply lie on the face as that was cut."]}, "run_times": ["a search for a fragment's layers with the learned potential PET-MAD (84 atoms): 852 s on 16 vCPUs (AMD EPYC).", "anneals by molecular dynamics, and relaxations with a learned potential, and not DFT (76 atoms): 113 s on one shared H100.", "relaxations with a learned potential, and not DFT (76 atoms): 1 s on one shared H100.", "rev-vdW-DF2 relaxation of a slab in our DFT code, 5 runs (76 atoms): 21 to 118 s each on 16 vCPUs (AMD EPYC, Intel Xeon).", "rev-vdW-DF2 single point on a slab in our DFT code, with a search for lower electronic states, 4 runs (76 to 92 atoms): 25 to 753 s each on 16 vCPUs (AMD EPYC, Intel Xeon).", "a search for a fragment's poses with the learned potential PET-MAD (92 atoms): 1,194 s on 16 vCPUs (AMD EPYC).", "a search for a step's saddles with the learned potential PET-MAD (92 atoms): 805 s on 16 vCPUs (AMD EPYC).", "rev-vdW-DF2 search for a saddle and its ends in our DFT code, with the learned potential PET-MAD choosing the steps (92 atoms): 2,067 s on 16 vCPUs (Intel Xeon).", "r²SCAN+rVV10 single point on a slab in our DFT code, with a search for lower electronic states, 2 runs (76 to 92 atoms): 127 to 190 s each on 16 vCPUs (Intel Xeon).", "optB88-vdW single point on a slab in our DFT code, with a search for lower electronic states, 2 runs (76 to 92 atoms): 31 to 39 s each on 16 vCPUs (AMD EPYC).", "RPBE single point on a slab in our DFT code, with a search for lower electronic states, 2 runs (76 to 92 atoms): 27 to 76 s each on 16 vCPUs (AMD EPYC, Intel Xeon).", "rev-vdW-DF2 force constants of an adsorbate by finite differences in our DFT code, 3 runs (92 atoms): 404 to 429 s each on 16 vCPUs (AMD EPYC)."]}